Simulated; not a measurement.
{"formula": "CaIrB", "space_group": "Cmce", "property": "orbital make-up of the electronic states", "method": {"name": "r²SCAN, with Löwdin's projections of the states", "program": "our DFT code", "known_error": "In our tests on 61 crystals, our DFT code and VASP agreed within 0.05 eV on a centre and 1 point on a share nine times in ten, but another choice of orbitals often changes a share by 10 to 60% of itself, and typically moves a centre by 0.1 eV, or by 0.3 for an early metal's d and 0.7 for a metal's p."}, "notes": ["Our DFT code projects the states on free atoms' orbitals, made orthogonal by Löwdin's method, and our own script averages over energy, so counts and shares are approximate.", "A shell's centre is the mean energy of the middle 80% of its filled states, over all its element's atoms, and its marks are the means around their 10% and 90% points. Its count includes its share of the bonds, so a formally empty shell has one too.", "Energies are from the Fermi level, and states are counted down to −12 eV, or −17 for B 2p. A shell may have gaps between its marks, so its centre is a mean and needn't be a level. Weight in a distant band can pull a mark far out, and the centre too.", "Densities of states are of both spins, and are converged to about 5%, except beside narrow peaks and in dips. Those at the Fermi level are averaged over about 0.1 eV, so beside a steep edge they take in its tail.", "The rest of the states lies in shells that aren't named, such as most elements' outer s, or in no orbital, as between the atoms. Most metals' empty p shells aren't projected on, so their neighbours' counts and shares take in part of that weight.", "The empty d shell of Ca is projected on for the shares, and not for the counts.", "The d shell of Ca is wide enough to take in part of the neighbours' states, so its weight at the Fermi level can be too high.", "These states are calculated without spin–orbit coupling, which would split Ir 5d."], "values": {"filled_shells": {"Ir 5d": {"electrons_per_atom": 8.1, "centre_eV": -3.01, "lower_mark_eV": -5.7, "upper_mark_eV": -1.5}, "B 2p": {"electrons_per_atom": 2.7, "centre_eV": -3.44, "lower_mark_eV": -5.6, "upper_mark_eV": -0.8}}, "states_at_the_fermi_level_per_eV_per_atom": 0.29, "mean_states_per_eV_per_atom_in_ranges_from_the_fermi_level": {"−1.5 to 0 eV": 0.32, "−0.3 to 0 eV": 0.3, "0 to 0.3 eV": 0.26, "0 to 1.5 eV": 0.36}, "shares_at_the_fermi_level_percent": {"B 2p": 37, "Ir 5d": 27, "Ca 3d": 16, "the rest": 21}, "states_at_the_fermi_level_per_eV_per_atom_of_its_element": {"Ca 3d": 0.14, "Ir 5d": 0.23, "B 2p": 0.32}}, "structure": {"cell": {"a": 8.862, "b": 7.091, "c": 6.86}, "sites": [["Ca", "8d", 0.1904, 0, 0], ["Ir", "8f", 0, 0.1428, 0.3656], ["B", "8f", 0, 0.1463, 0.666]], "relaxed_in": "r²SCAN", "starting_structure": "a calculated one from the Alexandria database"}, "ground_state": {"method": "r²SCAN", "program": "our DFT code", "energy_above_hull_meV_per_atom": 16, "magnetic_order": "none"}, "notes_on_the_results": {"notes": ["Within 1.5 eV of the Fermi level the density of states, per eV and atom and averaged over about 0.1 eV, is highest (0.55) at the lower end of that range. Within 1.5 eV of the Fermi level it is lowest (0.14) at +1.00 eV."]}, "run_times": {"this_property": ["Our DFT code, r²SCAN single point with density of states, 2 runs (12 atoms, 245 k-points, 1,440-point k-mesh for the density of states): 23 to 27 s each on 16 vCPUs (AMD EPYC).", "Of these, the runs added for the analysis of the shells (methods run: r²SCAN) used 7.2 vCPU-minutes.", "Of these, the runs added for the analysis of the Fermi level (methods run: r²SCAN) used 6.1 vCPU-minutes.", "A calculation may also rest on runs that weren't added for it."]}}